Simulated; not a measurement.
{"step": "MoO2Cl2* → MoO2Cl* + Cl*", "face": "β-Mo₂N(001)", "about": "Part of a network of reactions for the thermal atomic layer deposition of Mo2N on itself. The slab was cut from the crystal at rev-vdW-DF2's lattice (a = 4.244, c = 7.987 Å), and is 10.3 Å thick, with its lowest 67% of atoms held and Mo and N outermost. In rev-vdW-DF2 it had the lowest surface energy of 12 endings with the film's own formula, of 8 low-index faces that aren't polar, each in its smallest cell. In rev-vdW-DF2's tests of this slab with Cl, CO and an adatom, a finer k-mesh than the energies' moved an energy of adsorption by up to 0.03 eV (1.3%), a wider cell (where the site was the same) by 0.01 eV (0.4%), and more held layers by 0.01 eV (0.6%), where the percentages are of those energies' mean size. In rev-vdW-DF2 3.5% of the bulk crystal's phonon modes are imaginary, down to 125i cm⁻¹, so it may distort, though this slab didn't. By that functional's static energies this ending would take up more N wherever the film is stable, so a lone fragment here binds to a face that would probably be partly covered. Vibrations are taken on a rigid slab, so by the reduced mass the stretch of a bond to one of its N, other than H's, can be a quarter or more too low. The film is taken to be this form of the crystal, though it may grow in another, or be amorphous.", "method": "Plane-wave PAW DFT in our DFT code. rev-vdW-DF2 made the structures and vibrations, from starts that learned potentials proposed, and r²SCAN+rVV10, optB88-vdW and RPBE are single points on those structures. optB88-vdW is close kin to rev-vdW-DF2, so their agreement shows little, and RPBE has no dispersion, so it binds large fragments too weakly. A star marks what is adsorbed. Each fragment is alone in its cell on a clean face, where a film that grows is crowded and rough. Energies are electronic, with no zero-point energy unless they say so. The slab is Mo72N36, with its lowest 72 atoms held, in a cell of 1.08 nm² by 25 Å, with a dipole correction. Its k-mesh is 2×2 shifted for structures and 3×3 shifted for energies, which are extrapolated from a Gaussian smearing of 0.2 eV. Each energy had a search for lower electronic states. rev-vdW-DF2's also tested for a magnet, and the other methods have spin only where it found one. Wavenumbers are with the slab held still, so by the reduced mass the stretch of a bond to one of its atoms is too low, by up to about half where that atom is much the lighter. Reactants and products are each at their lowest found, and apart, from runs that aren't among those timed here. For a metal complex that any cycle doses, a whole silane, H2, O2, O3 and N2O, that is only among the forms in which it lands from the gas. Free molecules and solids were relaxed in rev-vdW-DF2 too, in cells and meshes of their own, and each method has one cutoff for them and the slab. Atoms count as bonded within 1.22 times the sum of their covalent radii plus 0.1 Å, and hollows of different stacking aren't told apart.", "search": "The learned potential PET-MAD began 18 scans and 40 guesses with the bonds half made, and refined the lowest, which it also tried at 24 other places. Another learned potential climbed from 32 copies of the lowest tops. DFT tried 2 of the lowest paths, and a lower one may exist. Moves between sites and conformers are taken to be faster than the step. One calculator jumped between all these structures, which is the likely cause of any warning on its trajectory's energy.", "known_errors": ["Against 15 barriers of small molecules on Ru, Rh, Ir and NiAl, derived from measurements (three are those of functionals that match molecular beams, one of them RPBE), the mean absolute error was 0.41 eV (46% of the mean size) in rev-vdW-DF2, 0.50 (55%) in r²SCAN+rVV10, 0.35 (39%) in optB88-vdW and 0.16 (18%) in RPBE. On average rev-vdW-DF2 put the 7 from the gas 0.56 eV (77%) too low, the 5 splittings on the surface 0.29 eV (31%) too low and the 3 recombinations 0.28 eV (22%) too high. In rev-vdW-DF2, 29 differences between them of over 0.2 eV (0.87 on average) were 58% off, and 86% had the right sign. So rev-vdW-DF2 missed our pass mark (0.2 eV and 25%, with differences under 50% off and 85% right in sign). RPBE met it. Trends between faces are barely tested. No measured case had a halogen, a precursor or a large ligand, or was on Mo or a silicide.", "In all 26 whole reactions that were checked against tabulated enthalpies (of metal halides, carbonyls and RuO₄), all four methods put the way from the gaseous precursor to the film too far uphill, by a mean 1.6 to 1.9 eV a molecule (47% to 57% of the mean size). Their spread doesn't show this error, and how it's shared among the steps is unknown.", "A random 162 steps were searched again on PET-MAD alone, about three times as hard and from another seed. In rev-vdW-DF2 its top was over 0.1 eV lower (about 14% of a typical barrier) in 24, and that much higher in 11. Only 10 of the lower ones were converged saddles that lead to the products, and those were at most 0.5 eV lower.", "As a test of the program alone, VASP made r²SCAN+rVV10 single points on the same structures for 1099 steps of smaller fragments without spin. Its barriers differed from our DFT code's by a mean 0.004 eV (0.6% of their mean size), and by at most 0.03."], "outcome": "The top is a saddle that was converged on DFT's forces, with a negative curvature along its mode. DFT relaxations from its two sides gave the structures before and after it. Those could stop at 0.05 eV/Å, so either may be a shelf and no true minimum.", "top_above_the_reactants_eV": {"rev-vdW-DF2": 0.37, "r²SCAN+rVV10": 0.37, "optB88-vdW": 0.35, "RPBE": 0.36, "range": "0.02 eV, 6% of their mean size (0.02 eV without RPBE)"}, "top_above_the_free_molecule_eV": {"rev-vdW-DF2": -5.07, "r²SCAN+rVV10": -5.67, "optB88-vdW": -5.11, "RPBE": -3.23, "range": "2.44 eV, 51% of their mean size (0.60 eV without RPBE)", "signs": "agree"}, "reaction_energy_eV": {"rev-vdW-DF2": 0.34, "r²SCAN+rVV10": 0.4, "optB88-vdW": 0.33, "RPBE": 0.31, "range": "0.09 eV, 26% of their mean size (0.07 eV without RPBE)", "signs": "agree"}, "rates": {"about": "By transition-state theory, at kT/h over the highest in free energy of the top and the two sides, with no tunnelling, diffusion or count of equivalent paths. Where two fragments meet, a constant is per site, and is to be multiplied by both coverages. The adsorbate's atoms vibrate harmonically on a rigid slab, with imaginary modes and those under 50 cm⁻¹ raised to that, which understates the entropy of what is loosely bound.", "°C": [200, 300, 400], "forward": {"rev-vdW-DF2_zero_point_change_to_the_top_eV": -0.02, "rev-vdW-DF2_prefactor_over_the_top_at_300_°C_per_s": "7.6e+12", "log10_rate_constant_per_s": {"rev-vdW-DF2": [9.1, 9.8, 10.3], "r²SCAN+rVV10": [9.0, 9.7, 10.2], "optB88-vdW": [9.3, 9.9, 10.4], "RPBE": [9.2, 9.8, 10.3], "range": [0.3, 0.2, 0.2], "range_without_RPBE": [0.3, 0.2, 0.2]}}, "backward": {"rev-vdW-DF2_zero_point_change_to_the_top_eV": 0.0, "rev-vdW-DF2_prefactor_over_the_top_at_300_°C_per_s": "1.6e+12", "log10_rate_constant_per_s": {"rev-vdW-DF2": [11.9, 11.9, 12.0], "r²SCAN+rVV10": [12.5, 12.4, 12.4], "optB88-vdW": [12.0, 12.0, 12.0], "RPBE": [11.6, 11.7, 11.8], "range": [0.9, 0.7, 0.6], "range_without_RPBE": [0.6, 0.5, 0.4]}}, "from_the_gas": {"about": "Of an ideal gas that is trapped at every collision, and then either leaves or takes this step, on 15 sites a nm².", "collisions_per_site_and_s_at_10_Pa": [5700.0, 5200.0, 4800.0], "log10_chance_per_collision": {"rev-vdW-DF2": [0.0, 0.0, 0.0], "r²SCAN+rVV10": [0.0, 0.0, 0.0], "optB88-vdW": [0.0, 0.0, 0.0], "RPBE": [0.0, 0.0, 0.0], "range": [0.0, 0.0, 0.0], "range_without_RPBE": [0.0, 0.0, 0.0]}}}, "in_rev-vdW-DF2": {"apart": {"MoO2Cl2*": "Mo to 4 Mo; Cl to 1 Mo (×2); O to 1 Mo (×2)", "MoO2Cl*": "Mo to 4 Mo; Cl to 1 Mo; O to 1 Mo (×2)", "Cl*": "Cl to 2 Mo"}, "along_the_path": {"before": {"eV_against_the_top_on_the_structures_mesh": -0.38, "parting_Mo1–Cl2_Å": 2.52, "bonded": "Mo to 4 Mo; Cl to 1 Mo (×2); O to 1 Mo (×2)"}, "top": {"eV_against_the_top_on_the_structures_mesh": 0.0, "parting_Mo1–Cl2_Å": 3.3, "bonded": "Mo to 4 Mo; Cl to 2 Mo; Cl to 1 Mo; O to 1 Mo (×2)"}, "after": {"eV_against_the_top_on_the_structures_mesh": -0.04, "parting_Mo1–Cl2_Å": 3.77, "bonded": "Mo to 4 Mo; Cl to 2 Mo; Cl to 1 Mo; O to 1 Mo (×2)"}}, "at_the_top": {"bonds_to_the_slab_Å": {"Mo1–Mo(s)": [2.71, 2.76, 2.89, 3.04], "Cl2–Mo(s)": [2.47, 2.9], "Cl3–Mo(s)": [2.52], "O4–Mo(s)": [2.0], "O5–Mo(s)": [2.02]}, "own_bonds_Å": {"Mo1–Cl3": 2.43, "Mo1–O4": 1.84, "Mo1–O5": 1.81}, "bader_charge_e": -1.65, "bader_charges_e": {"Mo1": 1.4, "Cl2": -0.6, "Cl3": -0.58, "O4": -0.96, "O5": -0.91}, "work_function_eV": {"clean": 4.15, "with_it": 4.62}, "d_band_centre_of_the_bonded_atoms_when_clean_eV": -0.31, "largest_move_of_a_slab_atom_Å": 0.26, "wavenumbers_cm-1": "84i 95 102 108 119 190 201 230 243 296 324 408 447 693 726", "structure_Å": "Mo1 0.00 0.00 1.72; Cl2 2.55 2.09 1.88; Cl3 -1.33 1.95 2.31; O4 1.47 -1.10 1.82; O5 -1.36 -1.19 1.78; Mo(s) 1.53 1.65 -0.33; Mo(s) -1.48 -1.27 -0.23; Mo(s) -1.39 1.66 -0.20; Mo(s) 1.43 -1.31 -0.17; Mo(s) 4.48 1.75 -0.25"}}, "doubts": ["Some of these results are doubtful; see the notes after them."], "notes_on_the_results": {"doubts": ["On PET-MAD the molecule broke as it landed in 72 of 112 tries, so it probably also has a faster way to split than this one."]}, "run_times": ["a search for a fragment's poses with the learned potential PET-MAD (113 atoms): 1,680 s on 16 vCPUs (Intel Xeon).", "a search for a step's saddles with the learned potential PET-MAD (113 atoms): 712 s on 16 vCPUs (AMD EPYC).", "rev-vdW-DF2 search for a saddle and its ends in our DFT code, with the learned potential PET-MAD choosing the steps (113 atoms): 784 s on 16 vCPUs (AMD EPYC).", "rev-vdW-DF2 relaxation of a slab in our DFT code (108 atoms): 56 s on 16 vCPUs (AMD EPYC).", "rev-vdW-DF2 single point on a slab in our DFT code, with a search for lower electronic states, 3 runs (108 to 113 atoms): 35 to 494 s each on 16 vCPUs (AMD EPYC, Intel Xeon).", "r²SCAN+rVV10 single point on a slab in our DFT code, with a search for lower electronic states, 2 runs (108 to 113 atoms): 332 to 689 s each on 16 vCPUs (Intel Xeon).", "optB88-vdW single point on a slab in our DFT code, with a search for lower electronic states, 2 runs (108 to 113 atoms): 70 to 247 s each on 16 vCPUs (AMD EPYC, Intel Xeon).", "RPBE single point on a slab in our DFT code, with a search for lower electronic states, 2 runs (108 to 113 atoms): 70 to 180 s each on 16 vCPUs (AMD EPYC, Intel Xeon).", "searches for saddles and their ends with a learned potential, and not DFT (113 atoms): 24 s on one shared H100.", "rev-vdW-DF2 force constants of an adsorbate by finite differences in our DFT code (113 atoms): 784 s on 16 vCPUs (Intel Xeon)."]}